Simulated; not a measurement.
{"formula": "BaRh6Bi4", "space_group": "P-6m2", "property": "relaxed structure and formation energy", "method": {"name": "r²SCAN", "program": "dft", "known_error": "On compounds other than oxides and halides in our tests, it missed measured formation enthalpies by 0.06 eV per atom and volumes by 1.6% on average. Its competing phases and elements may have used any of our builds. Put on one zero, their energies agreed within 0.13 meV per atom in nine of ten, but about one magnetic run in fifty ended in another state."}, "notes": ["A learned potential took the relaxation's first steps, and DFT finished it. No distortion of lower symmetry was looked for, except any that an order of spins or orbitals brings, so the crystal may be unstable against one.", "The values with spin–orbit coupling rest on a further run, with no atom moved. All the others leave it out. In our tests on four compounds of Pb, formation energies lay 0.12 eV per atom below measured enthalpies on average without the coupling, and 0.03 below with it.", "The hull is built from a list of measured and predicted phases of these elements, in the same method. Most of those were relaxed by a learned potential and then loosely by DFT, which in a few left the potential's cell as it was.", "In our tests the cohesive energies of 22 transition metals missed by 0.4 eV per atom on average, and a compound carries its elements' errors in proportion.", "Without spin–orbit coupling, which lowers free atoms of Tl, Pb, Bi and Po, the cohesive energy is too high.", "The states at the Fermi level are averaged over about 0.1 eV.", "A label such as Rh1 counts that element's sites, in the structure's order.", "The formation energy is relative to bcc Ba, fcc Rh and rhombohedral Bi.", "Our list of phases has no other structure of this formula, so none was compared."], "structure": {"cell": {"a": 7.808, "c": 4.247}, "sites": [["Ba", "1a", 0, 0, 0], ["Rh", "3j", 0.5378, 0.4622, 0], ["Rh", "3k", 0.2064, 0.7936, 0.5], ["Bi", "1c", "1/3", "2/3", 0], ["Bi", "3k", 0.8079, 0.1921, 0.5]], "relaxed_in": "r²SCAN", "before_relaxation": {"source": "a calculated one from the Alexandria database", "space_group": "P-6m2", "cell": {"a": 7.864, "c": 4.292}, "sites": [["Ba", "1a", 0, 0, 0], ["Rh", "3j", 0.5381, 0.4619, 0], ["Rh", "3k", 0.2064, 0.7936, 0.5], ["Bi", "1c", "1/3", "2/3", 0], ["Bi", "3k", 0.8079, 0.1921, 0.5]]}}, "values": {"formation_energy_eV_per_atom": -0.212, "energy_above_hull_meV_per_atom": 100, "cohesive_energy_eV_per_atom": 4.19, "band_gap_eV": 0.0, "states_at_fermi_level_per_eV_per_atom": 0.51, "unenhanced_sommerfeld_coefficient_mJ_per_K2_per_mol_of_atoms": 1.19, "density_g_per_cm3": 11.78, "volume_Å3_per_atom": 20.38, "magnetic_order": "none", "formation_energy_with_spin_orbit_eV_per_atom": -0.156, "band_gap_with_spin_orbit_eV": 0.0, "states_at_fermi_level_with_spin_orbit_per_eV_per_atom": 0.52, "dimensions_of_bonding": 3, "is_polar": false, "nearest_neighbours_Å": {"Rh–Bi": 2.7, "Ba–Bi": 3.36}, "neighbours": {"Ba": "6 Bi at 3.36 Å and 6 Rh at 3.51 Å", "Rh1": "5 Bi (1 at 2.77 and 4 at 2.80 Å) and 6 Rh (2 at 3.02 and 4 at 3.22 Å)", "Rh2": "4 Bi (2 at 2.70 and 2 at 2.73 Å), 6 Rh (2 at 2.97 and 4 at 3.22 Å) and 2 Ba at 3.51 Å", "Bi1": "9 Rh (6 at 2.73 and 3 at 2.77 Å) [tricapped trigonal prism]", "Bi2": "6 Rh (2 at 2.70 and 4 at 2.80 Å), 2 Bi at 3.31 Å and 2 Ba at 3.36 Å"}, "lowest_mixture_of_other_formulas": [{"formula": "RhBi", "space_group": "P6_3/mmc", "share_of_atoms": 0.364, "formation_energy_eV_per_atom": -0.192, "structure_is_from": "the Materials Project"}, {"formula": "BaRhBi2", "space_group": "Cmcm", "share_of_atoms": 0.364, "formation_energy_eV_per_atom": -0.667, "structure_is_from": "Alexandria"}, {"formula": "Rh", "share_of_atoms": 0.273}], "energy_above_that_mixture_meV_per_atom": 100}, "notes_on_the_results": {"notes": ["No lower state came from starting with parallel or opposed spins."]}, "run_times": {"relaxation_and_ground_state": ["The learned potential PET-MAD, first guess at the structure, which DFT may not use (11 atoms): 12 s on 4 vCPUs (Intel Xeon).", "r²SCAN single point, 9 runs (11 atoms): from 21 s (225 k-points, light settings) to 54 s (225 k-points, spin-polarised, light settings) on 4 vCPUs (Intel Xeon), summing to 5.7 min.", "r²SCAN single point, 5 runs (spin-polarised, light settings): from 14 s (11 atoms, 225 k-points) to 71 s (22 atoms, 162 k-points) on 16 vCPUs (Intel Xeon), summing to 2.3 min.", "r²SCAN relaxation (11 atoms, 225 k-points, 6 steps): 31 s on 16 vCPUs (Intel Xeon).", "r²SCAN single point with band energies (11 atoms, 225 k-points, bands at 120 k-points): 28 s on 16 vCPUs (Intel Xeon).", "r²SCAN single point with density of states (11 atoms, 112 k-points, 896-point k-mesh for the density of states): 50 s on 4 vCPUs (Intel Xeon).", "r²SCAN+SOC single point with density of states (11 atoms, 112 k-points, 896-point k-mesh for the density of states): 85 s on 16 vCPUs (Intel Xeon).", "Together these used 1.7 vCPU-hours."]}}